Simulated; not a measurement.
{"formula": "La2ZnS4", "space_group": "P2_1/m", "property": "spin–orbit splittings at the band edges", "method": {"name": "r²SCAN with spin–orbit coupling", "program": "dft", "known_error": "In our tests on 11 semiconductors with no atom heavier than tellurium, r²SCAN's split-off energies were typically 5% under the measured ones (in Carrier and Wei, arXiv:cond-mat/0403409), while its gaps are usually too narrow, and its spin splittings have had only one test against measurement (Sakano et al., arXiv:1205.3005)."}, "notes": ["The bands, and so the gap, were made self-consistent with spin–orbit coupling, with no atom moved.", "The crystal has an inversion, which with time reversal keeps every level twofold, so no band's spins are split.", "Coordinates of k are in the reciprocal axes of the conventional cell."], "caution": "The crystal's structure or ground state is in some doubt; see the notes after the results.", "structure": {"cell": {"a": 6.579, "b": 6.622, "c": 8.023, "beta": 108.01}, "sites": [["La", "2e", 0.2214, 0.25, 0.0553], ["La", "2e", 0.2507, 0.25, 0.5633], ["Zn", "2e", 0.7575, 0.25, 0.1931], ["S", "2e", 0.5586, 0.25, 0.3823], ["S", "2e", 0.5623, 0.25, 0.9005], ["S", "4f", 0.0053, 0.5074, 0.257]], "relaxed_in": "r²SCAN", "starting_structure": "a calculated one from the Alexandria database"}, "values": {"r²SCAN_gap_without_the_coupling_eV": 1.09, "r²SCAN_gap_with_the_coupling_eV": 1.09, "valence_top_at": "Γ", "conduction_bottom_at": "zone-boundary point k = (0.5, 0, 0)", "valence_spin_splitting_meV": 0, "valence_spin_splitting_coefficient_α_eV_Å": 0, "conduction_spin_splitting_meV": 0, "conduction_spin_splitting_coefficient_α_eV_Å": 0}, "ground_state": {"method": "r²SCAN", "program": "dft", "energy_above_hull_meV_per_atom": 83, "magnetic_order": "none"}, "notes_on_the_results": {"notes": ["Without the coupling, neither edge is a threefold level that lies clear of the other bands, so no split-off energy is given.", "The remaining notes are on the crystal's structure and ground state.", "Another structure of this formula, one built by analogy with a form of Y₂ZnS₄, in space group Pnma, lies 16 meV per atom below the crystal.", "At its size, the gap in r²SCAN is typically 20 to 40% too narrow, by our tests, and can be under half the real one."]}, "run_times": {"this_property": ["r²SCAN+SOC single point with band energies (14 atoms, 30 k-points, with a search for the band edges over many further k-points): 12 s on 16 vCPUs (AMD EPYC)."]}}